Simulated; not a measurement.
{"formula": "Lu0.5Sc0.5VO4", "space_group": "I4_1/amd", "property": "random alloy", "of": {"alloy": "Lu1-xScxVO4", "x": 0.5}, "method": {"name": "r²SCAN on a special quasirandom cell of 96 atoms, at 0 K and without the entropy of mixing; the gap is HSE06's without spin–orbit coupling, self-consistent on one k-point, plus what a dense mesh adds in the end members, and with degenerate band edges averaged", "program": "The DFT code, and icet 4.0 for the arrangement", "known_error": "In our tests on 35 oxides of early transition metals to which it gave over 4 eV, HSE06's gap was always wider than the measured one, mostly an edge of absorption, by 1.0 eV on average; in 15 alloys, mostly of tetrahedral semiconductors, its bowing was 0.2 eV off on average."}, "notes": ["In our tests two codes' mixing energies differed by up to 1.3 meV per atom, which here would be 0.03 eV in the interaction parameter.", "The distances are means over each shared site's 8 nearest atoms.", "The formation energy is relative to hcp Lu (ferromagnetic in r²SCAN, unlike the real metal; the moments lower that metal by about 25 meV per Lu atom), hcp Sc (ferromagnetic in r²SCAN, unlike the real metal; the moments lower that metal by about 40 meV per Sc atom), bcc V and O₂ molecules."], "structure": {"origin_choice": 2, "cell": {"a": 6.901, "c": 6.166}, "sites": [[{"Lu": 0.5, "Sc": 0.5}, "4a", 0, 0.75, 0.125], ["V", "4b", 0, 0.25, 0.375], ["O", "16h", 0, 0.0602, 0.1983]], "relaxed_in": "r²SCAN", "starting_structure": "one between the relaxed LuVO4 and ScVO4, both begun in the structure of LuVO4, which is a measured one from the Crystallography Open Database"}, "values": {"band_gap_eV": 4.3, "band_gap_with_spin_orbit_eV": 4.3, "gap_type": "direct", "valence_top_at": "Γ", "conduction_bottom_at": "Γ", "bowing_at_this_x_eV": 0.08, "end_members_gaps_in_this_structure_eV": {"LuVO4": 4.48, "ScVO4": 4.16}, "mixing_energy_meV_per_atom": 4.6, "interaction_parameter_eV_per_shared_site": 0.111, "formation_energy_eV_per_atom": -3.189, "density_g_per_cm3": 5.09, "volume_Å3_per_atom": 12.23, "volume_above_vegards_law_percent": 0.1, "mean_nearest_neighbour_distances_Å": {"Lu–O": 2.31, "Sc–O": 2.26}}, "ground_state": {"method": "r²SCAN", "program": "dft", "energy_above_hull_meV_per_atom": 5}, "notes_on_the_results": {"notes": ["The structure is the supercell's average, in LuVO4's symmetry, and the atoms lie up to 0.09 Å from its sites. A learned potential took the relaxation's first steps, and DFT finished it."]}, "run_times": {"this_property": ["r²SCAN single point, 2 runs (12 atoms): 7 s (4×4×4 k-mesh, spin-polarised) and 7 s (256 k-points) on 4 vCPUs.", "r²SCAN relaxation (12 atoms, 4×4×4 k-mesh, 5 steps): 8 s on 4 vCPUs (AMD EPYC 9R45).", "r²SCAN single point with band energies, 2 runs (12 atoms, 4×4×4 k-mesh): 4 s (bands at 4 k-points) and 6 s (bands at 60 k-points) on 4 vCPUs (AMD EPYC).", "The learned potential PET-OMat, first guess at the structure, which DFT may not use (12 atoms): 9 s on 4 vCPUs (AMD EPYC).", "r²SCAN single point, 4 runs (12 atoms): from 6 s (4×4×4 k-mesh) to 10 s (256 k-points) on 4 vCPUs (AMD EPYC), summing to 31 s.", "r²SCAN relaxation (12 atoms, 4×4×4 k-mesh, 6 steps): 9 s on 4 vCPUs (AMD EPYC).", "r²SCAN relaxation (96 atoms, 2×2×2 k-mesh, 4 steps): 48 s on 16 vCPUs (AMD EPYC).", "r²SCAN single point with band energies, 5 runs: from 5 s (12 atoms, 2×2×2 k-mesh, bands at 1 k-point) to 34 s (96 atoms, 1 k-point, bands at 1 k-point) on 4 vCPUs (AMD EPYC), summing to 61 s.", "The learned potential PET-MAD, relaxations of the shaken end members, with the choice of their supercell (96 atoms): 54 s on 4 vCPUs (AMD EPYC).", "HSE06 single point with band energies, 4 runs (12 atoms, bands at 1 k-point): from 7 s (32 k-points) to 12 s (2×2×2 k-mesh) on 16 vCPUs (AMD EPYC), summing to 39 s.", "icet and the learned potential PET-MAD, search for a special quasirandom structure, and its relaxation to start DFT from (96 atoms): 37 s on 4 vCPUs (Intel Xeon).", "r²SCAN+SOC single point with band energies, 2 runs (12 atoms, 2×2×2 k-mesh, bands at 1 k-point): 7 to 8 s each on 4 vCPUs (AMD EPYC).", "HSE06 single point with unfolded bands (96 atoms, 1 k-point, bands at 1 k-point): 10 min on 16 vCPUs (AMD EPYC).", "Together these used 3.4 vCPU-hours.", "Its runs, timed or not, include those on its pure end members."]}}